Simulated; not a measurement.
{"formula": "Sr8N4F3", "space_group": "C2/m", "property": "effective masses", "method": {"name": "r²SCAN without spin–orbit coupling or phonons, as the bare bands' conductivity masses, averaged over each edge's carriers at 300 K", "program": "The DFT code and BoltzTraP2 26.3.1", "known_error": "Our tests don't cover masses that fail their checks, or that are from a gap under 0.1 eV."}, "notes": ["Carrier masses, by BoltzTraP2 on the DFT code's bands in r²SCAN without spin–orbit coupling, whose gap is 0.07 eV. They are averaged over the carriers in all of a band edge's valleys at 300 K, with one relaxation time. The figures in these notes are only a guide, and aren't given as values.", "The remaining notes are on the crystal's structure and ground state.", "r²SCAN can choose the wrong magnetic order, or give one to a crystal that really has none."], "caution": "Some of these results are doubtful; see the notes after them.", "values": {"electron_mass_mₑ": null, "hole_mass_mₑ": null}, "structure": {"cell": {"a": 10.597, "b": 10.842, "c": 7.515, "beta": 134.79}, "sites": [["Sr", "4g", 0, 0.236, 0], ["Sr", "4h", 0, 0.2381, 0.5], ["Sr", "4i", 0.2221, 0, 0.4681], ["Sr", "4i", 0.2397, 0, 0.9905], ["N", "2a", 0, 0, 0], ["N", "2c", 0, 0, 0.5], ["N", "4e", 0.25, 0.25, 0], ["F", "2d", 0, 0.5, 0.5], ["F", "4f", 0.25, 0.25, 0.5]], "relaxed_in": "r²SCAN", "starting_structure": "a calculated one from the Alexandria database"}, "ground_state": {"method": "r²SCAN", "program": "dft", "energy_above_hull_meV_per_atom": 83, "magnetic_order": "ferromagnetic", "kind_of_order_is_decided_in_this_method": false}, "notes_on_the_results": {"notes": ["Electrons, whose edge lies at Γ: 0.19 mₑ along a, 0.19 along b and 0.25 normal to the ab plane, with a harmonic mean of 0.21. Their density-of-states mass, that of one band with both spins which would hold as many carriers as all their valleys do, is 0.098 mₑ. At the edge's own wavevector, the next band of its spin lies 1.10 eV higher. Among the states within 0.1 eV of the edge, that vertical distance falls to about 1.02 eV. The other spin's edge lies about 1.07 eV higher.", "Holes, whose edge lies at Γ: 0.75 mₑ at 12° from the normal to the ab plane, 1.32 at 12° from a and 1.46 along b, with a harmonic mean of 1.08. Their density-of-states mass, that of one band with both spins which would hold as many carriers as all their valleys do, is 1.76 mₑ. At the edge's own wavevector, the next band of its spin lies 0.01 eV lower. Among the states within 0.1 eV of the edge, that vertical distance falls to zero. The other spin's edge lies at about the same level.", "With a gap under 0.1 eV the masses are unsure, since a slight error in the levels could close it, or change a light mass greatly.", "The remaining notes are on the crystal's structure and ground state.", "The magnetic order is undecided, since a rougher run with opposed spins, which are slight within the atomic spheres, ended near or below parallel spins and wasn't followed up.", "In r²SCAN, a gap as narrow as this crystal's is often half the real one, or less."]}, "run_times": {"this_property": ["r²SCAN single point with band energies, 5 runs (15 atoms, 300 k-points, spin-polarised): from 20 s (bands at 64 k-points) to 79 s (bands at 320 k-points) on 16 vCPUs (AMD EPYC), summing to 3.7 min.", "BoltzTraP2, band interpolation and Boltzmann transport (15 atoms, 7 bands, 587 irreducible k-points): 7 s on 4 vCPUs (AMD EPYC).", "Together these used 59 vCPU-minutes."]}}